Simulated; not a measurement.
{"formula": "Mg8Ru", "space_group": "I4/mmm", "property": "Bader charges", "method": {"name": "r²SCAN, with Bader's analysis of the density", "program": "our DFT code", "known_error": "In our tests on over 100 crystals, our DFT code's and VASP's mean charges of an element differed by 0.01 e in the median, and by about 0.3 e at most, in perchlorates, where our DFT code's match a calculation with all the electrons."}, "notes": ["A Bader charge is not an oxidation state: in a salt it's usually smaller, and in an alloy it also counts how the atoms share the space.", "Our own script averages the atoms' charges, and gives any maximum of the density on a bond between two like atoms of a non-metal or metalloid to those atoms.", "Electrons between the atoms, as in an electride, count as an atom's unless the density has a maximum there."], "caution": "Some of these results are doubtful; see the notes after them.", "structure": {"cell": {"a": 10.185, "c": 3.505}, "sites": [["Mg", "8h", 0.3522, 0.3522, 0], ["Mg", "8i", 0.3293, 0, 0], ["Ru", "2a", 0, 0, 0]], "relaxed_in": "r²SCAN", "starting_structure": "a calculated one from the Alexandria database"}, "values": {"mean_charges_e": {"Mg": null, "Ru": -5.9}, "mean_basin_volumes_Å3": {"Mg": 12.8, "Ru": 65.5}, "electrons_outside_the_atoms_per_formula_unit": null}, "ground_state": {"method": "r²SCAN", "program": "our DFT code", "energy_above_hull_meV_per_atom": 47, "magnetic_order": "none"}, "notes_on_the_results": {"notes": ["The density has maxima away from the nuclei, whose 1.40 electrons per formula unit belong to no atom.", "Some are so faint that a small change of the density could remove them. Mg has +0.91 e with them and about +0.74 without, so its charge is not settled.", "The basins leave out 8% of the cell, where the density is under 0.001 electrons per bohr³ or belongs to no atom."]}, "run_times": {"this_property": ["Our DFT code, r²SCAN single point with Bader charges (9 atoms, 648 k-points): 60 s on 4 vCPUs (AMD EPYC)."]}}